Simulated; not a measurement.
{"formula": "Rb2Ca2NpO6", "space_group": "C2/m", "property": "relaxed structure and formation energy", "method": {"name": "r²SCAN+U (U = 1 eV on Np)", "program": "dft", "known_error": "On 18 oxides and halides of Np and Pu in our tests, each left out of the fit of its elements' energies, it missed measured formation enthalpies by 0.04 eV per atom on average, but, partly against estimated enthalpies, it put some halides 0.05 to 0.27 too low."}, "notes": ["A learned potential took the relaxation's first steps, and DFT finished it. No distortion of lower symmetry was looked for, except any that an order of spins or orbitals brings, so the crystal may be unstable against one.", "The values with spin–orbit coupling rest on a further run, with no atom moved and the spins started along c. All the others leave it out.", "The hull is built from a list of measured and predicted phases of these elements, in the same method. Most of those were relaxed by a learned potential and then loosely by DFT, which in a few left the potential's cell as it was.", "The energies of the metals with a U, and of O₂, F₂ and Cl₂, each have a shift that is fitted to measured formation enthalpies.", "A label such as O1 counts that element's sites, in the structure's order.", "The formation energy is relative to bcc Rb, fcc Ca, Np's fitted energy and O₂'s fitted energy.", "Our list of phases has no other structure of this formula, so none was compared.", "The moments on neptunium are the spins alone, without the orbital moment, which opposes the spin and is usually as large or larger. The real moments on neptunium, and their order, may be quite different, or they may vanish.", "Neptunium has no stable isotope, so this crystal is radioactive.", "The formation energy isn't corrected for spin–orbit coupling.", "In our tests on NpO₂ and PuO₂, the gap in r²SCAN+U was 0.9 to 1.4 eV too narrow (against the measured gaps in McCleskey et al., J. Appl. Phys. 113, 013515, 2013).", "With spin–orbit coupling a gap in r²SCAN+U is usually too narrow, so it needn't be nearer the real one than the gap without.", "r²SCAN+U can choose the wrong magnetic order, or give one to a crystal that really has none."], "caution": "Some of these results are doubtful; see the notes after them.", "values": {"formation_energy_eV_per_atom": -2.854, "energy_above_hull_meV_per_atom": 34, "band_gap_eV": 3.06, "gap_is_direct": true, "least_direct_gap_eV": 3.06, "density_g_per_cm3": 4.83, "volume_Å3_per_atom": 18.27, "magnetic_order": "ferromagnetic", "kind_of_order_is_decided_in_this_method": false, "net_moment_μB_per_formula_unit": 1.0, "band_gap_with_spin_orbit_eV": 2.74, "dimensions_of_bonding": 3, "is_polar": false, "nearest_neighbours_Å": {"Np–O": 2.07, "Ca–O": 2.35, "Rb–O": 2.89}, "neighbours": {"Rb": "6 O (2 at 2.89, 2 at 2.92 and 2 at 3.01 Å)", "Ca": "6 O (2 at 2.35, 2 at 2.37 and 2 at 2.40 Å) [CaO₆ octahedron, angles 73 to 103°]", "Np": "6 O (2 at 2.07 and 4 at 2.09 Å) [NpO₆ octahedron, angles 84 to 96°]", "O1": "1 Np at 2.07 Å, 2 Ca at 2.37 Å and 2 Rb at 2.89 Å", "O2": "1 Np at 2.09 Å, 2 Ca at 2.35 and 2.40 Å and 2 Rb at 2.92 and 3.01 Å"}, "shortest_distances_of_other_pairs_Å": {"Ca–Ca": 3.35, "Rb–Rb": 3.38, "Ca–Np": 3.43, "Rb–Ca": 3.81, "Rb–Np": 3.87}, "lowest_mixture_of_other_formulas": [{"formula": "Rb2NpO4", "space_group": "I4/mmm", "share_of_atoms": 0.636, "formation_energy_eV_per_atom": -2.655, "structure_is_from": "the Materials Project"}, {"formula": "CaO", "space_group": "Fm-3m", "share_of_atoms": 0.364, "formation_energy_eV_per_atom": -3.293, "structure_is_from": "the Materials Project"}], "energy_above_that_mixture_meV_per_atom": 34}, "structure": {"cell": {"a": 6.012, "b": 10.211, "c": 6.883, "beta": 107.99}, "sites": [["Rb", "4g", 0, 0.1741, 0], ["Ca", "4h", 0, 0.3358, 0.5], ["Np", "2c", 0, 0, 0.5], ["O", "4i", 0.2319, 0, 0.3307], ["O", "8j", 0.2043, 0.1514, 0.668]], "relaxed_in": "r²SCAN+U (U = 1 eV on Np)", "before_relaxation": {"source": "a calculated one from the Alexandria database", "space_group": "C2/m", "cell": {"a": 6.067, "b": 10.296, "c": 6.948, "beta": 107.89}, "sites": [["Rb", "4g", 0, 0.1732, 0], ["Ca", "4h", 0, 0.3357, 0.5], ["Np", "2c", 0, 0, 0.5], ["O", "4i", 0.2318, 0, 0.3313], ["O", "8j", 0.2033, 0.1509, 0.6677]]}}, "notes_on_the_results": {"notes": ["The lowest orders that were compared lie within 1 meV per magnetic atom of each other, so in this method the crystal would order only below about 10 K, if at all, unless other pairs of spins couple more strongly.", "Through its 6 O, Ca shares edges with 3 Ca and 3 Np. Through its 6 O, Np shares edges with 6 Ca. That count leaves out Rb.", "The magnetic order is undecided, since the lowest states are too close to rank with confidence.", "Occupations of the f shells' natural orbitals, out of 1 for each spin, with U = 1 eV on Np: Np, majority 1.00, 0.38, 0.37, 0.36, 0.14, 0.13, 0.12 and minority 0.28, 0.26, 0.25, 0.13, 0.12 × 2, 0.00. These 5f orbitals are found without spin–orbit coupling, which would mix them, so the real states are combinations of them.", "The electrons with a U may settle in several states, and this is the lowest that a search found in this cell.", "The band gap is direct, at Γ. Both edges of the gap belong to the majority spin. The valence bands are as high at the zone-boundary point k = (0, 1, 0), to within 0.01 eV. Here k is in the reciprocal axes of the conventional cell."]}, "run_times": {"relaxation_and_ground_state": ["The learned potential PET-OMat, first guess at the structure, which DFT may not use (11 atoms): 8 s on 4 vCPUs (Intel Xeon).", "r²SCAN+U single point, 13 runs: from 6 s (11 atoms, 30 k-points, light settings) to 20 s (11 atoms, 48 k-points, spin-polarised) on 4 vCPUs, summing to 2.6 min.", "r²SCAN+U single point, 6 runs (spin-polarised): from 6 s (22 atoms, 18 k-points, light settings) to 55 s (22 atoms, 96 k-points) on 16 vCPUs, summing to 2.3 min.", "r²SCAN+U search for the lowest filling of the orbitals, 2 runs (11 atoms, 18 k-points, spin-polarised, light settings): 10 to 48 s each on 4 vCPUs.", "r²SCAN+U relaxation (11 atoms, 48 k-points, spin-polarised, 6 steps): 35 s on 16 vCPUs (Intel Xeon).", "r²SCAN+U single point with band energies, 2 runs (11 atoms, 192 k-points, spin-polarised): 21 s (bands at 24 k-points) and 43 s (bands at 97 k-points) on 16 vCPUs.", "r²SCAN+U single point with band energies (11 atoms, 30 k-points, bands at 14 k-points, spin-polarised): 17 s on 4 vCPUs (AMD EPYC).", "r²SCAN+U+SOC single point with band energies, 2 runs (11 atoms, 30 k-points): 34 s (bands at 14 k-points) and 1.9 min (with a search for the band edges over many further k-points) on 16 vCPUs (Intel Xeon).", "Together these used 2.0 vCPU-hours."]}}